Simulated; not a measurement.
{"formula": "HgGeS", "space_group": "Pmmn", "property": "surface energy and work function", "of": {"face": "(0 1 3)", "termination": "S, with Hg at 1.01 Å beneath it as cut"}, "method": {"name": "r²SCAN+rVV10 on a slab", "program": "dft", "known_error": "In our r²SCAN tests, work functions were 0.2 eV too low on average and up to 0.7 (37 faces of 16 crystals), and five elements' mean surface energies within 21% of measurement; compounds' are untested."}, "notes": ["The surface stress is rough: in our test on one face of a metal, it went from 0.8 to 1.9 N/m with the mesh and the thickness.", "The cut isn't flat, but goes round some atoms.", "The cut breaks 6.4 Hg–Ge (3.15 Å), 3.2 Ge–S (2.68 Å) and 3.2 Hg–Hg (3.27 Å) bonds per nm², for the two new faces together.", "The slab is bare and stoichiometric. A learned potential (PET-OMat) chose its cut and starting positions, from which r²SCAN+rVV10 relaxed it, with its middle held. A reconstruction may have been missed, and no other thickness was tried.", "The values leave out spin–orbit coupling."], "caution": "Some of these results are doubtful; see the notes after them.", "structure": {"origin_choice": 2, "cell": {"a": 3.516, "b": 5.369, "c": 7.551}, "sites": [["Hg", "2a", 0.25, 0.25, 0.0412], ["Ge", "2b", 0.25, 0.75, 0.6125], ["S", "2a", 0.25, 0.25, 0.6069]], "relaxed_in": "r²SCAN+rVV10", "starting_structure": "a calculated one from the Alexandria database", "slab": {"atoms": 30, "thickness_A": 11.4, "surface_cell": {"a": 3.52, "b": 17.79, "gamma": 90.0}}}, "values": {"surface_energy_J_per_m2": 0.3, "work_function_eV": null, "tensile_surface_stress_averaged_over_directions_N_per_m": 0.2, "outer_atoms_move_out_from_slab_middle_A": {"S": 0.12}}, "ground_state": {"method": "r²SCAN+rVV10", "program": "dft", "energy_above_hull_meV_per_atom": 83, "magnetic_order": "none"}, "notes_on_the_results": {"notes": ["The crystal has next to no gap, but the slab has one of 0.31 eV, and its Fermi level is taken at the middle of that. So its levels are unreliable, and aren't given as values.", "The atoms of so soft a crystal can stay where the learned potential left them, with forces under the limit, so the outer atoms' moves are unsure.", "The remaining notes are on the crystal's structure and ground state.", "The crystal's relaxation began in space group P2_1/m with 6 atoms in the primitive cell, and ended within 0.03 Å of the higher symmetry of space group Pmmn."]}, "run_times": {"this_property": ["The learned potential PET-OMat, first guess at the structure, which DFT may not use (6 atoms): 8 s on 4 vCPUs (Intel Xeon).", "The learned potential PET-OMat, screening and relaxations of candidate slabs, 3 runs (at most 112 atoms): from 46 s (1 face) to 3.1 min (12 faces) on 16 vCPUs, summing to 5.0 min.", "r²SCAN+rVV10 relaxation in a fixed cell (12 atoms, 77 k-points, cell with vacuum, 4 steps): 48 s on 4 vCPUs (Intel Xeon 6975P-C).", "r²SCAN+rVV10 relaxation in a fixed cell, 2 runs (cell with vacuum): 32 s (30 atoms, 33 k-points, 6 steps) and 2.8 min (24 atoms, 44 k-points, 11 steps) on 16 vCPUs (AMD EPYC).", "r²SCAN+rVV10 single point, 3 runs: from 24 s (6 atoms, 1,584 k-points) to 2.5 min (12 atoms, 176 k-points, cell with vacuum) on 4 vCPUs, summing to 3.4 min.", "r²SCAN+rVV10 single point, 4 runs: from 16 s (6 atoms, 1,856 k-points) to 70 s (12 atoms, 864 k-points) on 16 vCPUs, summing to 3.3 min.", "r²SCAN+rVV10 single point with band energies (12 atoms, 176 k-points, bands at 37 k-points, cell with vacuum): 95 s on 4 vCPUs (Intel Xeon 6975P-C).", "r²SCAN+rVV10 relaxation in a fixed cell, 3 runs (cell with vacuum): from 41 s (12 atoms, 77 k-points, 12 steps) to 4.7 min (30 atoms, 33 k-points, 7 steps) on 16 vCPUs (Intel Xeon), summing to 6.3 min.", "r²SCAN+rVV10 single point, 3 runs (cell with vacuum): from 24 s (12 atoms, 176 k-points) to 84 s (30 atoms, 64 k-points) on 16 vCPUs (Intel Xeon), summing to 2.9 min.", "r²SCAN+rVV10 single point with band energies, 3 runs (30 atoms, bands at 23 k-points, cell with vacuum): from 81 s (64 k-points) to 2.1 min (80 k-points) on 16 vCPUs (Intel Xeon), summing to 5.0 min.", "Together these used 7.2 vCPU-hours.", "These runs were for 6 cuts of its faces together."]}}